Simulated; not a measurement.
{"formula": "Sc6C2S", "space_group": "P-31m", "property": "magnetic ground state among collinear orders", "method": {"name": "r²SCAN", "program": "dft", "known_error": "On metals with no moment on V to Ni or in an f shell in our tests, it told rightly whether a magnet has a net moment or is an antiferromagnet in 4 of 7, gave moments to 7 of 18 that have no magnetic order, and made weak magnets' moments several times too large. Its competing phases and elements may have used any of our builds. Put on one zero, their energies agreed within 0.13 meV per atom in nine of ten, but about one magnetic run in fifty ended in another state."}, "notes": ["The moments are spins alone, and a site's is that within a sphere whose radius is about 0.4 of its atom's shortest bond."], "caution": "Some of these results are doubtful; see the notes after them.", "values": {"magnetic_order": "antiferromagnetic", "kind_of_order_is_decided_in_this_method": true, "net_moment_μB_per_formula_unit": 0.0, "site_moments_μB": {"Sc": [0.09, -0.09]}, "list_of_orders": [{"order": "the ground state's order", "energy_meV_per_magnetic_atom": -34}, {"order": "parallel spins", "energy_meV_per_magnetic_atom": 0}, {"order": "no moments", "energy_meV_per_magnetic_atom": 3.2}]}, "structure": {"cell": {"a": 5.929, "c": 5.611}, "sites": [["Sc", "6k", 0.3644, 0, 0.2314], ["C", "2c", "1/3", "2/3", 0], ["S", "1a", 0, 0, 0]], "relaxed_in": "r²SCAN", "starting_structure": "a calculated one from the Alexandria database"}, "ground_state": {"method": "r²SCAN", "program": "dft", "energy_above_hull_meV_per_atom": 50}, "notes_on_the_results": {"notes": ["By their coarse meshes of k-points, the list's energies can be several meV off.", "Spins are opposed in all of the Sc–Sc pairs at 3.05 Å and in none at 3.28 Å. The spins form alternating (001) layers, 2.6 to 3.0 Å apart. The pairs that S bridges at over 140° are Sc–S–Sc at 5.04 Å (180°), all opposed. Only some starts reach its moments, and DFT often gives such a metal moments that the real one lacks, so this one's may not be real.", "This is the lowest state found from seven collinear starts. The list's distances and energies, per Sc, are from rougher runs with fewer k-points, on the structure relaxed from parallel spins. With the two compared states relaxed and with the full k-points, this state lies 34 meV per Sc below parallel spins."]}}